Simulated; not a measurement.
{"formula": "Ni3P2Se8", "space_group": "P-3m1", "property": "magnetic ground state among collinear orders", "method": {"name": "r²SCAN+rVV10", "program": "dft", "known_error": "On insulators without a U in our tests, it told rightly whether a magnet has a net moment or is an antiferromagnet in 124 of 135, missed measured ordered moments by 0.4 μB on average, and gave an order to 9 of 22 that really have none. Its competing phases and elements may have used any of our builds. Put on one zero, their energies agreed within 0.13 meV per atom in nine of ten, but about one magnetic run in fifty ended in another state."}, "caution": "Some of these results are doubtful; see the notes after them.", "structure": {"cell": {"a": 7.163, "c": 6.929}, "sites": [["Ni", "3e", 0.5, 0, 0], ["P", "2d", "1/3", "2/3", 0.3543], ["Se", "2d", "1/3", "2/3", 0.6555], ["Se", "6i", 0.179, 0.821, 0.1753]], "relaxed_in": "r²SCAN+rVV10", "starting_structure": "a calculated one from the Open Quantum Materials Database"}, "values": {"magnetic_order": "none", "kind_of_order_is_decided_in_this_method": true, "net_moment_μB_per_formula_unit": 0.0}, "ground_state": {"method": "r²SCAN+rVV10", "program": "dft", "energy_above_hull_meV_per_atom": 121}, "notes_on_the_results": {"notes": ["No lower state came from starting with parallel spins.", "At its size, the gap in r²SCAN+rVV10 is typically 20 to 40% too narrow, by our tests, and can be under half the real one."]}}